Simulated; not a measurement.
{"formula": "Ho11In6Si4", "space_group": "I4/mmm", "property": "orbital make-up of the electronic states", "method": {"name": "r²SCAN, with Löwdin's projections of the states", "program": "our DFT code", "known_error": "In our tests on 61 crystals, our DFT code and VASP agreed within 0.05 eV on a centre and 1 point on a share nine times in ten, but another choice of orbitals often changes a share by 10 to 60% of itself, and typically moves a centre by 0.1 eV, or by 0.3 for an early metal's d and 0.7 for a metal's p."}, "notes": ["Our DFT code projects the states on free atoms' orbitals, made orthogonal by Löwdin's method, and our own script averages over energy, so counts and shares are approximate.", "A shell's centre is the mean energy of the middle 80% of its filled states, over all its element's atoms, and its marks are the means around their 10% and 90% points. Its count includes its share of the bonds, so a formally empty shell has one too.", "Energies are from the Fermi level, and states are counted down to −17 eV. A shell may have gaps between its marks, so its centre is a mean and needn't be a level. Weight in a distant band can pull a mark far out, and the centre too.", "Densities of states are of both spins, and are converged to about 5%, except beside narrow peaks and in dips. Those at the Fermi level are averaged over about 0.1 eV, so beside a steep edge they take in its tail.", "The rest of the states lies in shells that aren't named, such as most elements' outer s, or in no orbital, as between the atoms. Most metals' empty p shells aren't projected on, so their neighbours' counts and shares take in part of that weight.", "The d shell of Ho is wide enough to take in part of the neighbours' states, so its weight in the filled states and at the Fermi level can be too high.", "These states are calculated without spin–orbit coupling, which would split In 5p.", "The remaining notes are on the crystal's structure and ground state.", "Ho is calculated as trivalent, with its 4f electrons held in the core, so their moment and levels are left out. Its PAW file is pslibrary's, regenerated with an added f projector that was set by agreement with VASP."], "structure": {"cell": {"a": 11.379, "c": 16.085}, "sites": [["Ho", "4e", 0, 0, 0.331], ["Ho", "8h", 0.1673, 0.1673, 0], ["Ho", "16n", 0, 0.2504, 0.1864], ["Ho", "16n", 0, 0.347, 0.3993], ["In", "8h", 0.3714, 0.3714, 0], ["In", "16m", 0.2062, 0.2062, 0.3295], ["Si", "4d", 0, 0.5, 0.25], ["Si", "4e", 0, 0, 0.1218], ["Si", "8i", 0.3466, 0, 0]], "relaxed_in": "r²SCAN", "starting_structure": "a calculated one from the Materials Project"}, "values": {"filled_shells": {"Ho 5d": {"electrons_per_atom": 2.0, "centre_eV": -1.86, "lower_mark_eV": -6.0, "upper_mark_eV": -0.3}, "In 5s": {"electrons_per_atom": 1.1, "centre_eV": -5.58, "lower_mark_eV": -7.7, "upper_mark_eV": -2.2}, "In 5p": {"electrons_per_atom": 2.3, "centre_eV": -2.02, "lower_mark_eV": -5.8, "upper_mark_eV": -0.4}, "Si 3p": {"electrons_per_atom": 3.2, "centre_eV": -1.99, "lower_mark_eV": -3.5, "upper_mark_eV": -0.8}}, "states_at_the_fermi_level_per_eV_per_atom": 0.45, "mean_states_per_eV_per_atom_in_ranges_from_the_fermi_level": {"−1.5 to 0 eV": 0.75, "−0.3 to 0 eV": 0.6, "0 to 0.3 eV": 0.43, "0 to 1.5 eV": 0.55}, "shares_at_the_fermi_level_percent": {"Ho 5d": 61, "In 5p": 27, "Si 3p": 6, "In 5s": 2, "the rest": 4}, "states_at_the_fermi_level_per_eV_per_atom_of_its_element": {"Ho 5d": 0.52, "In 5s": 0.024, "In 5p": 0.42, "Si 3p": 0.14}}, "ground_state": {"method": "r²SCAN", "program": "our DFT code", "energy_above_hull_meV_per_atom": 0, "magnetic_order_without_4f_moments": "none"}, "notes_on_the_results": {"notes": ["Within 1.5 eV of the Fermi level the density of states, per eV and atom and averaged over about 0.1 eV, is highest (1.04) at −1.00 eV. It stays above half of that from −2.38 to −0.03 eV, which reaches beyond those 1.5 eV. Within 1.5 eV of the Fermi level it is lowest (0.41) at +0.10 eV."]}, "run_times": {"this_property": ["Our DFT code, r²SCAN single point with density of states (42 atoms, 5×5×5 k-mesh, 8×8×8 k-mesh for the density of states): 4.8 min on 16 vCPUs (AMD EPYC)."]}}